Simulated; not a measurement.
{"formula": "CsTlCu2I4", "space_group": "I222", "property": "effective masses", "method": {"name": "r²SCAN+rVV10 without spin–orbit coupling or phonons, as the bare bands' conductivity masses, averaged over each edge's carriers at 300 K", "program": "The DFT code and BoltzTraP2 26.3.1"}, "notes": ["A carrier's mass is the harmonic mean over directions.", "The distance to the next band is the least at one k-point, among the states within 0.1 eV of the edge.", "Spin–orbit coupling on its heavy atoms can change the masses markedly.", "Coordinates of k are in the reciprocal axes of the conventional cell.", "The remaining notes are on the crystal's structure and ground state.", "r²SCAN binds monovalent Cu in halides too weakly against divalent Cu and the metal, by 0.3 to 0.5 eV for each Cu atom in our tests against measurement. So it makes the real CuCl, CuBr and CuI unstable, and halides with less Cu too stable.", "r²SCAN+rVV10 puts Cu's and Ag's filled d levels too high, so such a compound's gap is typically 1 to 2 eV too narrow, and can close.", "With spin–orbit coupling a gap in r²SCAN+rVV10 is usually too narrow, so it needn't be nearer the real one than the gap without."], "caution": "Some of these results are doubtful; see the notes after them.", "values": {"electron_mass_mₑ": 2.2, "electron_masses_by_direction_mₑ": {"along c": 1.6, "along a": 1.9, "along b": 4.4}, "electron_density_of_states_mass_mₑ": 5.7, "effective_density_of_conduction_states_at_300_K_per_cm3": 3.4e+20, "conduction_bottom_at": "near k = (0, 0.25, 0.33)", "distance_to_the_next_conduction_band_eV": 0.14, "hole_mass_mₑ": 7.0, "hole_masses_by_direction_mₑ": {"along b": 4.7, "along a": 8.8, "along c": 9.8}, "hole_density_of_states_mass_mₑ": 7.6, "effective_density_of_valence_states_at_300_K_per_cm3": 5.3e+20, "valence_top_at": "zone-boundary point k = (0, 0, 1)", "distance_to_the_next_valence_band_eV": 0.14}, "structure": {"cell": {"a": 8.341, "b": 8.48, "c": 8.818}, "sites": [["Cs", "2a", 0, 0, 0], ["Tl", "2d", 0, 0.5, 0], ["Cu", "4h", 0.5, 0.3508, 0], ["I", "8k", 0.2044, 0.2129, 0.3135]], "relaxed_in": "r²SCAN+rVV10", "starting_structure": "a calculated one from the Alexandria database"}, "ground_state": {"method": "r²SCAN+rVV10", "program": "dft", "energy_above_hull_meV_per_atom": 100, "magnetic_order": "none"}, "notes_on_the_results": {"notes": ["HSE06 puts the conduction bottom near k = (0, 0.33, 0.33), so the electrons' masses may differ from these.", "HSE06 puts the valence top near k = (0, 0, 0.67), so the holes' masses may differ from these."], "on_the_method": {"known_error": "We have no test on bands as narrow as its holes', whose masses depend strongly on the functional, and whose real carriers often hop as small polarons."}}, "run_times": {"this_property": ["r²SCAN+rVV10 single point with band energies, 2 runs (8 atoms, 3×3×3 k-mesh): 16 s (bands at 2 k-points) and 23 s (bands at 38 k-points) on 4 vCPUs (Intel Xeon).", "r²SCAN+rVV10 single point with band energies, 5 runs (8 atoms, 3×3×3 k-mesh): from 15 s (bands at 246 k-points) to 68 s (bands at 266 k-points) on 16 vCPUs, summing to 2.7 min.", "BoltzTraP2, band interpolation and Boltzmann transport (8 atoms, 8 bands, 575 irreducible k-points): 23 s on 4 vCPUs (AMD EPYC).", "Together these used 48 vCPU-minutes."]}}